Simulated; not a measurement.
{"formula": "PtAu3Bi6", "space_group": "P2_1/c", "property": "Mössbauer parameters", "of": {"nucleus": "197Au"}, "method": {"name": "r²SCAN+rVV10", "program": "dft", "known_error": "Those of linear gold(I) were 11 to 38% too small, and those of square-planar gold(III) up to 1.9 mm/s off, most of all where the measured one is near zero."}, "notes": ["Spin–orbit coupling is left out, which can move the gradients at and beside Pt, Au and Bi. In our tests it moved some heavy elements' by next to nothing, and Bi's in Bi₂Se₃ by over half."], "caution": "Some of these results are doubtful; see the notes after them.", "structure": {"cell": {"a": 7.503, "b": 6.913, "c": 12.054, "beta": 123.69}, "sites": [["Pt", "2a", 0, 0, 0], ["Au", "2d", 0.5, 0, 0.5], ["Au", "4e", 0.3485, 0.1875, 0.8014], ["Bi", "4e", 0.0568, 0.5172, 0.7479], ["Bi", "4e", 0.2236, 0.6479, 0.0878], ["Bi", "4e", 0.3966, 0.1522, 0.0867]], "relaxed_in": "r²SCAN+rVV10", "starting_structure": "a calculated one from the Alexandria database"}, "values": {"sites": {"Au1": {"isomer_shift_mm_per_s": null, "quadrupole_splitting_mm_per_s": -0.64, "Vzz_1e21_V_per_m2": -5.76, "asymmetry": 0.52, "Vzz_axis": "towards a neighbouring Au"}, "Au2": {"isomer_shift_mm_per_s": null, "quadrupole_splitting_mm_per_s": 0.57, "Vzz_1e21_V_per_m2": 5.08, "asymmetry": 0.64, "Vzz_axis": "at 51° to its shortest bond (to Bi)"}}}, "ground_state": {"method": "r²SCAN+rVV10", "program": "dft", "energy_above_hull_meV_per_atom": 59, "magnetic_order": "none"}, "notes_on_the_results": {"notes": ["The parameters are for atoms at rest. Velocities are for the γ ray of 77.3 keV. The splitting has the sign of eQVzz, for the ground level's tabulated quadrupole moment Q of +547 mb (Stone, IAEA, INDC(NDS)-0833, 2021). A site's number counts its element's sites in the structure's order.", "At Au1 the isomer shift comes out as +2.05 mm/s.", "At Au1, a coarser mesh of k-points changes the quadrupole splitting by 0.04 mm/s.", "At Au2 the isomer shift comes out as +2.38 mm/s.", "At Au2, a coarser mesh of k-points changes the quadrupole splitting by 0.04 mm/s.", "By Löwdin's projections in the DFT code, Au1's d orbitals hold 9.66 electrons, and dxy + dx²−y² − (dxz + dyz)/2 − dz² is −0.03, with z along the axis of Vzz; Au2's d orbitals hold 9.68 electrons, and dxy + dx²−y² − (dxz + dyz)/2 − dz² is −0.02, with z along the axis of Vzz. These counts move charge from anions to cations, so they compare only between sites with like neighbours, and to about 0.03 electron. A positive imbalance makes Vzz more positive, but uneven p orbitals, which aren't counted, often outweigh it.", "The isomer shift is against a source in Pt, from the density at the nucleus by a straight line that is fitted to the measured shifts of 12 sites. It misses those by nearly a fifth of their range, so the shift isn't given as a value."]}, "run_times": {"this_property": ["r²SCAN+rVV10 single point with electric field gradients (20 atoms, 360 k-points): 76 s on 16 vCPUs (Intel Xeon).", "r²SCAN+rVV10 single point with electric field gradients on a coarser k-mesh as a check (20 atoms, 200 k-points): 75 s on 16 vCPUs (Intel Xeon).", "r²SCAN+rVV10 single point (20 atoms, 200 k-points): 83 s on 16 vCPUs (Intel Xeon).", "Together these used 62 vCPU-minutes."]}}